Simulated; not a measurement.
{"material": "ScNi₂ on 4H-SiC(0001)", "family": "contacts to silicon carbide", "design": {"semiconductor": "4H-SiC", "face": "(0001)", "contact": "ScNi2"}, "name": "ScNi₂ on 4H-SiC(0001)", "semiconductor": "4H-SiC", "semiconductor_face": "(0001)", "contact": "ScNi2", "contact_structure": "relaxed from COD 1522484", "contact_space_group": "Fd-3m", "spin": "none, so any magnetic order is left out", "terminating_element": null, "segregated_element": null, "method": "Periodic cells of alternating semiconductor and contact, each with two interfaces and its own orientation of the contact, which takes the strain. The learned potential PET-MAD chose each cell's endings and arrangement. Our DFT code then relaxed all but the semiconductor's middle in r²SCAN (PAW, 480 eV). A barrier joins r²SCAN's Fermi level to the bulk's HSE06 band edges through the electrostatic potential in that middle, with spin–orbit coupling in the valence edge. It is the named face's, and the interface energy is the mean of that face's and the opposite one's. The interface energy is against the bulk semiconductor and the strained contact, whose strain energy is the learned potential's, at the chemical potentials given, and against the pure element for any added atoms. A relaxation has settled once its forces are under 0.12 eV/Å and the next step promises under 0.03 eV, or once they are under 0.35 eV/Å and two steps have gained under 0.03 eV.", "check_against_measurements": {"summary": "This method failed its comparison with measurements on such contacts. Against 8 published barriers of cleanly laid or reacted contacts on bare 6H-SiC, it was 0.39 eV off (root mean square), and 0.18 eV too high on average. Seven more, on oxygen-covered 3C-SiC, were 0.71 eV too low. Over all 15, the difference between two contacts was 0.51 eV off, which is worse than the 0.41 eV of predicting none, and had the right sign in only 12 of 23 pairs that differ by 0.2 eV or more. Most compounds, and interface energies, are unchecked. The calculated gaps are 0.11 to 0.14 eV under the measured ones in Hara's thesis (Kyoto University). So these values are this method's, and aren't known to be a real contact's.", "properties": {}}, "notes": ["with one cell, the barrier is that of the arrangement found, and another search could give a different one", "on this polar face the barrier is rough, as the potential's slope in the semiconductor's middle is followed in a straight line to the face", "every interface is clean and at 0 K; the search lets the outer 3 to 4 Å of each crystal mix, which for a reactive metal can take up most or all of the contact, as that may be only 11 Å thick", "the search is short and can miss the lowest arrangement, and the barriers have no image lowering or band bending", "the k-mesh is shifted to leave out the zone's centre, so states at a band's very edge aren't sampled; a negative barrier means that the Fermi level lies in the band, and its size is rough", "VASP supplied the band edges' small steps from the k-mesh to the true extrema, and the spin–orbit shift", "the search could add or remove outer atoms, so the element that meets the contact needn't be the one that usually ends this face"], "electron_barrier_eV": 1.57, "hole_barrier_eV": 1.56, "hse06_band_gap_eV": 3.14, "interface_energy_J_per_m2": 1.17, "values_are": "means over the cells", "cells_without_a_result": 0, "barrier_standard_error_eV": 0.27, "barrier_standard_error_is": "from the 0.27 eV by which such a contact's cells usually scatter", "chemical_potentials_against_the_elements_eV": {"Si": -0.36, "C": -0.36, "Sc": -0.75, "Ni": -0.38}, "cells": [{"contact_face": "(111)", "contact_strains_percent": [-3.0, -3.0], "area_angstrom2": 57.4, "formula": "C63Ni39Sc22Si63", "electron_barrier_eV": 1.57, "hole_barrier_eV": 1.56, "interface_energy_J_per_m2": 1.17, "rough_electron_barrier_at_the_opposite_face_eV": 1.31, "k_mesh": [4, 4, 1], "largest_force_eV_per_angstrom": 0.111, "relaxation_settled": true, "thickest_mixed_layer_angstrom": 0.0, "contact_atoms": 61, "contact_atoms_over_3.6_angstrom_from_the_semiconductors": 45, "structure_from_the_learned_potential": {"lattice_angstrom": [[-1.538, 7.991, 0.0], [-6.152, -5.327, 0.0], [0.001, 0.016, 37.011]], "species": ["Ni", "Ni", "Ni", "Ni", "Ni", "Ni", "Ni", "Ni", "Ni", "Sc", "Sc", "Ni", "Ni", "Ni", "Sc", "Sc", "Sc", "C", "C", "C", "C", "C", "C", "C", "Si", "Si", "Si", "Si", "Si", "Si", "Si", "C", "C", "C", "C", "C", "C", "C", "Si", "Si", "Si", "Si", "Si", "Si", "Si", "C", "C", "C", "C", "C", "C", "C", "Si", "Si", "Si", "Si", "Si", "Si", "Si", "C", "C", "C", "C", "C", "C", "C", "Si", "Si", "Si", "Si", "Si", "Si", "Si", "C", "C", "C", "C", "C", "C", "C", "Si", "Si", "Si", "Si", "Si", "Si", "Si", "C", "C", "C", "C", "C", "C", "C", "Si", "Si", "Si", "Si", "Si", "Si", "Si", "C", "C", "C", "C", "C", "C", "C", "Si", "Si", "Si", "Si", "Si", "Si", "Si", "C", "C", "C", "C", "C", "C", "C", "Si", "Si", "Si", "Si", "Si", "Si", "Si", "C", "C", "C", "C", "C", "C", "C", "Si", "Si", "Si", "Si", "Si", "Si", "Si", "Sc", "Sc", "Ni", "Ni", "Ni", "Sc", "Sc", "Sc", "Ni", "Ni", "Ni", "Ni", "Ni", "Ni", "Ni", "Ni", "Ni", "Sc", "Sc", "Sc", "Ni", "Ni", "Ni", "Sc", "Sc", "Sc", "Ni", "Ni", "Ni", "Ni", "Ni", "Ni", "Ni", "Ni", "Ni", "Sc", "Sc", "Sc", "Ni", "Ni", "Ni", "Sc", "Sc", "Sc"], "cartesian_positions_angstrom": [[-3.91, -2.269, -14.304], [-4.62, 1.849, -14.299], [-0.697, 0.406, -14.3], [-3.011, 6.206, -14.213], [-5.42, -0.504, -14.211], [-2.336, 2.277, -14.21], [-6.202, -2.691, -14.243], [-3.841, 4.046, -14.239], [-6.875, 1.296, -14.238], [-1.535, 4.437, -12.432], [-6.151, 3.546, -12.388], [-5.262, -2.002, -12.239], [-3.707, 2.891, -12.233], [-1.794, 7.09, -12.233], [-2.782, -1.849, -12.025], [-1.623, 1.175, -12.024], [-4.82, 0.667, -12.021], [-3.077, -0.003, -10.46], [-4.653, 2.623, -10.436], [-4.565, -2.678, -10.436], [-0.016, 0.048, -10.435], [-1.556, 2.708, -10.395], [-3.028, 5.315, -10.394], [-6.186, -0.04, -10.393], [-6.211, 1.761, -9.779], [-6.135, -3.498, -9.781], [-4.577, 4.393, -9.781], [-3.098, 1.794, -9.757], [-1.51, -0.884, -9.756], [-4.623, -0.919, -9.755], [-1.54, 4.437, -9.69], [-6.157, 1.774, -7.89], [-4.614, 4.433, -7.89], [-6.15, -3.55, -7.89], [-3.082, 1.77, -7.876], [-1.54, -0.883, -7.876], [-4.608, -0.893, -7.875], [-1.539, 4.437, -7.828], [-6.152, 3.549, -7.251], [-1.537, 0.891, -7.247], [-4.619, 0.884, -7.246], [-3.073, -1.782, -7.247], [-3.082, 3.545, -7.23], [-6.146, -1.781, -7.229], [-1.539, 6.22, -7.229], [-1.538, 0.89, -5.355], [-3.079, 3.55, -5.345], [-6.149, -1.779, -5.345], [-1.538, 6.218, -5.345], [-3.073, -1.778, -5.355], [-4.616, 0.886, -5.354], [-6.152, 3.551, -5.357], [-6.151, -3.554, -4.723], [-1.538, 4.439, -4.722], [-4.612, -0.89, -4.723], [-6.151, 1.776, -4.723], [-1.538, -0.887, -4.724], [-3.078, 1.774, -4.724], [-4.616, 4.439, -4.723], [-6.152, -3.552, -2.836], [-1.538, 4.44, -2.836], [-4.614, -0.888, -2.836], [-6.152, 1.776, -2.836], [-1.538, -0.888, -2.836], [-3.076, 1.776, -2.836], [-4.614, 4.44, -2.836], [-4.614, -2.664, -2.205], [-6.152, 0.0, -2.205], [-3.076, 0.0, -2.205], [-4.614, 2.664, -2.205], [0.0, 0.0, -2.205], [-1.538, 2.664, -2.205], [-3.076, 5.327, -2.205], [-4.614, -2.664, -0.312], [-6.152, 0.0, -0.312], [-3.076, 0.0, -0.312], [-4.614, 2.664, -0.312], [0.0, 0.0, -0.312], [-1.538, 2.664, -0.312], [-3.076, 5.327, -0.312], [-6.152, -3.552, 0.312], [-1.538, 4.44, 0.312], [-4.614, -0.888, 0.312], [-6.152, 1.776, 0.312], [-1.538, -0.888, 0.312], [-3.076, 1.776, 0.312], [-4.614, 4.44, 0.312], [-6.152, -3.552, 2.199], [-1.538, 4.44, 2.199], [-4.614, -0.888, 2.199], [-6.152, 1.776, 2.199], [-1.538, -0.888, 2.199], [-3.076, 1.776, 2.199], [-4.614, 4.44, 2.199], [-1.538, 0.888, 2.83], [-3.076, 3.552, 2.83], [-6.152, -1.776, 2.83], [-1.538, 6.215, 2.83], [-3.076, -1.776, 2.83], [-4.614, 0.888, 2.83], [-6.152, 3.552, 2.83], [-1.537, 0.884, 4.726], [-3.069, 3.547, 4.732], [-6.149, -1.765, 4.732], [-1.546, 6.214, 4.732], [-3.08, -1.772, 4.725], [-4.608, 0.892, 4.726], [-6.152, 3.553, 4.722], [-6.155, -3.545, 5.335], [-1.537, 4.441, 5.364], [-4.61, -0.875, 5.361], [-6.153, 1.771, 5.334], [-1.55, -0.889, 5.36], [-3.067, 1.768, 5.36], [-4.608, 4.442, 5.335], [-4.602, 4.445, 7.214], [-6.154, 1.767, 7.213], [-6.158, -3.542, 7.214], [-3.061, 1.764, 7.264], [-4.607, -0.867, 7.266], [-1.556, -0.889, 7.264], [-1.538, 4.442, 7.273], [-4.615, 2.664, 7.813], [-1.538, 7.996, 7.814], [-4.61, -2.662, 7.816], [-1.533, 2.664, 7.894], [-3.078, 5.328, 7.894], [-6.151, 0.006, 7.895], [-3.075, 0.002, 7.954], [-4.626, 2.672, 9.669], [-7.679, 2.673, 9.671], [-4.614, -2.676, 9.675], [-3.078, 5.329, 9.83], [-1.539, 2.666, 9.829], [-6.152, 0.004, 9.83], [-3.078, 0.002, 9.928], [-6.154, 1.821, 10.34], [-6.116, -3.57, 10.342], [-4.648, 4.416, 10.343], [-3.146, 1.863, 10.484], [-4.653, -0.989, 10.489], [-1.43, -0.868, 10.485], [-1.538, 4.442, 10.482], [-3.075, 0.006, 12.572], [-6.156, 3.56, 12.612], [-3.713, 2.432, 12.71], [-4.858, -1.75, 12.722], [-2.198, 7.332, 12.714], [-1.199, 2.56, 12.721], [-6.225, 0.354, 12.724], [-3.335, 5.094, 12.722], [-4.854, 3.12, 14.739], [-4.886, -3.086, 14.742], [-7.184, 2.653, 14.739], [-6.402, -1.333, 14.717], [-2.578, 3.557, 14.718], [-1.792, 5.791, 14.719], [-3.328, 1.352, 14.805], [-4.117, -0.879, 14.809], [-1.788, -0.446, 14.805], [-1.018, 1.767, 16.017], [-4.122, 5.337, 16.016], [-5.629, 0.913, 16.018], [-6.152, 3.561, 16.759], [-1.538, 4.449, 16.722], [-3.075, 0.011, 16.782], [-3.584, 2.677, 17.28], [-5.133, -1.763, 17.281], [-2.052, 7.106, 17.28], [-5.124, 4.453, 18.763], [-6.662, 0.01, 18.745], [-2.052, 0.897, 18.762], [-5.892, 2.227, 18.766], [-1.282, 3.116, 18.746], [-2.818, -1.319, 18.763], [-5.898, -3.984, 18.766], [-2.82, 4.897, 18.745], [-4.354, 0.455, 18.764], [-3.581, 2.637, 20.238], [-5.098, -1.739, 20.237], [-2.088, 7.126, 20.237], [-1.054, 1.792, 20.765], [-4.082, 5.36, 20.764], [-5.629, 0.874, 20.766], [-6.152, 3.563, 21.362], [-1.538, 4.451, 21.382], [-3.075, 0.012, 21.682]]}, "structure_relaxed_in_r2scan": {"lattice_angstrom": [[-1.538, 7.991, 0.0], [-6.152, -5.327, 0.0], [0.014, 0.007, 37.019]], "species": ["Ni", "Ni", "Ni", "Ni", "Ni", "Ni", "Ni", "Ni", "Ni", "Sc", "Sc", "Ni", "Ni", "Ni", "Sc", "Sc", "Sc", "C", "C", "C", "C", "C", "C", "C", "Si", "Si", "Si", "Si", "Si", "Si", "Si", "C", "C", "C", "C", "C", "C", "C", "Si", "Si", "Si", "Si", "Si", "Si", "Si", "C", "C", "C", "C", "C", "C", "C", "Si", "Si", "Si", "Si", "Si", "Si", "Si", "C", "C", "C", "C", "C", "C", "C", "Si", "Si", "Si", "Si", "Si", "Si", "Si", "C", "C", "C", "C", "C", "C", "C", "Si", "Si", "Si", "Si", "Si", "Si", "Si", "C", "C", "C", "C", "C", "C", "C", "Si", "Si", "Si", "Si", "Si", "Si", "Si", "C", "C", "C", "C", "C", "C", "C", "Si", "Si", "Si", "Si", "Si", "Si", "Si", "C", "C", "C", "C", "C", "C", "C", "Si", "Si", "Si", "Si", "Si", "Si", "Si", "C", "C", "C", "C", "C", "C", "C", "Si", "Si", "Si", "Si", "Si", "Si", "Si", "Sc", "Sc", "Ni", "Ni", "Ni", "Sc", "Sc", "Sc", "Ni", "Ni", "Ni", "Ni", "Ni", "Ni", "Ni", "Ni", "Ni", "Sc", "Sc", "Sc", "Ni", "Ni", "Ni", "Sc", "Sc", "Sc", "Ni", "Ni", "Ni", "Ni", "Ni", "Ni", "Ni", "Ni", "Ni", "Sc", "Sc", "Sc", "Ni", "Ni", "Ni", "Sc", "Sc", "Sc"], "cartesian_positions_angstrom": [[-3.914, -2.258, -14.302], [-4.613, 1.85, -14.303], [-0.705, 0.397, -14.305], [-3.004, 6.208, -14.212], [-5.426, -0.506, -14.209], [-2.341, 2.282, -14.209], [-6.202, -2.697, -14.238], [-3.851, 4.046, -14.24], [-6.876, 1.304, -14.236], [-1.536, 4.439, -12.444], [-6.154, 3.546, -12.414], [-5.251, -2.007, -12.239], [-3.723, 2.881, -12.241], [-1.794, 7.106, -12.233], [-2.764, -1.87, -12.042], [-1.616, 1.204, -12.044], [-4.845, 0.658, -12.036], [-3.074, -0.002, -10.47], [-4.643, 2.63, -10.439], [-4.568, -2.676, -10.44], [-0.011, 0.042, -10.438], [-1.545, 2.711, -10.375], [-3.028, 5.312, -10.372], [-6.188, -0.033, -10.375], [-6.203, 1.77, -9.784], [-6.129, -3.504, -9.785], [-4.581, 4.396, -9.784], [-3.098, 1.797, -9.774], [-1.506, -0.878, -9.774], [-4.619, -0.922, -9.774], [-1.537, 4.439, -9.691], [-6.156, 1.778, -7.882], [-4.614, 4.434, -7.882], [-6.147, -3.551, -7.882], [-3.082, 1.77, -7.878], [-1.539, -0.881, -7.877], [-4.607, -0.891, -7.878], [-1.538, 4.438, -7.825], [-6.152, 3.551, -7.25], [-1.538, 0.892, -7.251], [-4.618, 0.885, -7.252], [-3.072, -1.779, -7.252], [-3.081, 3.547, -7.235], [-6.146, -1.779, -7.235], [-1.539, 6.22, -7.235], [-1.538, 0.89, -5.352], [-3.08, 3.548, -5.343], [-6.148, -1.778, -5.343], [-1.539, 6.22, -5.343], [-3.074, -1.778, -5.352], [-4.616, 0.886, -5.352], [-6.152, 3.551, -5.351], [-6.151, -3.553, -4.724], [-1.538, 4.439, -4.725], [-4.612, -0.889, -4.725], [-6.151, 1.777, -4.724], [-1.539, -0.886, -4.725], [-3.078, 1.774, -4.725], [-4.615, 4.439, -4.724], [-6.152, -3.552, -2.836], [-1.538, 4.44, -2.836], [-4.614, -0.888, -2.836], [-6.152, 1.776, -2.836], [-1.538, -0.888, -2.836], [-3.076, 1.776, -2.836], [-4.614, 4.44, -2.836], [-4.614, -2.664, -2.205], [-6.152, 0.0, -2.205], [-3.076, 0.0, -2.205], [-4.614, 2.664, -2.205], [0.0, 0.0, -2.205], [-1.538, 2.664, -2.205], [-3.076, 5.327, -2.205], [-4.614, -2.664, -0.312], [-6.152, 0.0, -0.312], [-3.076, 0.0, -0.312], [-4.614, 2.664, -0.312], [0.0, 0.0, -0.312], [-1.538, 2.664, -0.312], [-3.076, 5.327, -0.312], [-6.152, -3.552, 0.312], [-1.538, 4.44, 0.312], [-4.614, -0.888, 0.312], [-6.152, 1.776, 0.312], [-1.538, -0.888, 0.312], [-3.076, 1.776, 0.312], [-4.614, 4.44, 0.312], [-6.152, -3.552, 2.199], [-1.538, 4.44, 2.199], [-4.614, -0.888, 2.199], [-6.152, 1.776, 2.199], [-1.538, -0.888, 2.199], [-3.076, 1.776, 2.199], [-4.614, 4.44, 2.199], [-1.538, 0.888, 2.83], [-3.076, 3.552, 2.83], [-6.152, -1.776, 2.83], [-1.538, 6.215, 2.83], [-3.076, -1.776, 2.83], [-4.614, 0.888, 2.83], [-6.152, 3.552, 2.83], [-1.539, 0.885, 4.721], [-3.071, 3.547, 4.726], [-6.15, -1.768, 4.726], [-1.546, 6.214, 4.726], [-3.079, -1.773, 4.721], [-4.611, 0.891, 4.721], [-6.152, 3.553, 4.719], [-6.156, -3.546, 5.339], [-1.538, 4.44, 5.362], [-4.61, -0.878, 5.36], [-6.154, 1.772, 5.339], [-1.548, -0.888, 5.361], [-3.07, 1.769, 5.36], [-4.608, 4.442, 5.338], [-4.605, 4.445, 7.211], [-6.154, 1.77, 7.212], [-6.159, -3.543, 7.211], [-3.069, 1.768, 7.259], [-4.609, -0.873, 7.258], [-1.552, -0.887, 7.259], [-1.538, 4.442, 7.261], [-4.621, 2.669, 7.83], [-1.533, 7.999, 7.83], [-4.612, -2.669, 7.828], [-1.534, 2.665, 7.894], [-3.079, 5.327, 7.894], [-6.153, 0.006, 7.893], [-3.076, 0.002, 7.946], [-4.632, 2.678, 9.688], [-7.672, 2.678, 9.688], [-4.614, -2.68, 9.685], [-3.075, 5.334, 9.811], [-1.542, 2.667, 9.811], [-6.152, -0.0, 9.809], [-3.077, 0.003, 9.908], [-6.156, 1.803, 10.379], [-6.128, -3.557, 10.383], [-4.636, 4.429, 10.381], [-3.135, 1.859, 10.467], [-4.655, -0.975, 10.465], [-1.44, -0.872, 10.468], [-1.54, 4.442, 10.474], [-3.082, 0.003, 12.54], [-6.159, 3.554, 12.626], [-3.746, 2.441, 12.672], [-4.856, -1.79, 12.671], [-2.174, 7.352, 12.675], [-1.217, 2.568, 12.759], [-6.235, 0.335, 12.753], [-3.326, 5.098, 12.761], [-4.856, 3.103, 14.737], [-4.872, -3.077, 14.742], [-7.198, 2.66, 14.746], [-6.4, -1.343, 14.718], [-2.589, 3.562, 14.726], [-1.785, 5.798, 14.721], [-3.336, 1.356, 14.781], [-4.118, -0.891, 14.776], [-1.784, -0.445, 14.778], [-1.022, 1.782, 16.027], [-4.105, 5.329, 16.04], [-5.636, 0.902, 16.031], [-6.151, 3.562, 16.756], [-1.537, 4.452, 16.719], [-3.078, 0.006, 16.747], [-3.592, 2.666, 17.277], [-5.126, -1.773, 17.276], [-2.048, 7.118, 17.273], [-5.118, 4.443, 18.766], [-6.66, 0.012, 18.748], [-2.049, 0.892, 18.746], [-5.894, 2.221, 18.767], [-1.277, 3.11, 18.742], [-2.818, -1.325, 18.745], [-5.895, -3.983, 18.768], [-2.82, 4.89, 18.748], [-4.353, 0.447, 18.745], [-3.571, 2.619, 20.224], [-5.084, -1.733, 20.227], [-2.091, 7.121, 20.22], [-1.046, 1.788, 20.78], [-4.074, 5.351, 20.778], [-5.625, 0.868, 20.782], [-6.147, 3.559, 21.344], [-1.534, 4.444, 21.365], [-3.067, 0.003, 21.648]]}}], "notes_on_the_results": {"notes": ["the chemical potentials given are in the middle of the range that the two crystals allow; the search could add or remove atoms at those, as if from a reservoir, and the interface energy includes what that gained; had the two crystals been their only source, with pure elements left over, the same cells would give about 1.4 J/m², or less if those elements reacted in turn"]}, "run_times": ["structure search with the learned potential PET-MAD, 2 runs (187 to 244 atoms): 848 to 1,031 s each on 16 vCPUs (AMD EPYC, Intel Xeon).", "r²SCAN relaxation in our DFT code (187 atoms): 178 s on 16 vCPUs (Intel Xeon).", "r²SCAN single point in our DFT code (187 atoms): 1,191 s on 16 vCPUs (AMD EPYC)."]}